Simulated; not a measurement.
{"formula": "Ag2Mn2AlS6", "space_group": "C2/m", "property": "magnetic moments under pressure", "method": {"name": "r²SCAN, from cells of slightly less and more volume with the shape and atoms relaxed, at 0 K", "program": "dft", "known_error": "In our tests of r²SCAN on three strongly magnetic metals, the net moment's fall with pressure was within 12% of the measured one in two of them, but three times too small in YFe₂, and in 29 crystals whose d ln m/d ln V was 1 or more, another meta-GGA found no magnetic order in half, and typically differed by a factor of two in the rest."}, "notes": ["The remaining notes are on the crystal's structure and ground state.", "Without a U, r²SCAN can turn an insulating sulfide or selenide with moments into a metal, as r²SCAN did GaV₄S₈ in our tests, though most such metals had no gap in HSE06 either.", "r²SCAN can give a metal moments that are too large, or that the real one lacks, and can choose the wrong order."], "caution": "The crystal's structure or ground state is in some doubt; see the notes after the results.", "structure": {"cell": {"a": 6.091, "b": 10.4, "c": 7.816, "beta": 124.75}, "sites": [["Ag", "4g", 0, 0.3437, 0], ["Mn", "4h", 0, 0.3333, 0.5], ["Al", "2c", 0, 0, 0.5], ["S", "4i", 0.4818, 0, 0.7041], ["S", "8j", 0.0037, 0.168, 0.2898]], "relaxed_in": "r²SCAN", "starting_structure": "a calculated one from the Alexandria database"}, "values": {"log_moment_slope_with_log_volume": 0.25, "hydrostatic_bulk_modulus_GPa": 52.3}, "ground_state": {"method": "r²SCAN", "program": "dft", "energy_above_hull_meV_per_atom": 46, "magnetic_order": "ferromagnetic"}, "notes_on_the_results": {"notes": ["With 2% less and more volume (steps of 0.02 in ln V), and the shape and atoms relaxed, in the same magnetic order, the pressure changes by +1.19 and −0.90 GPa, which is a bulk modulus of 52.3 GPa. Each 1% of volume changes a by 0.27%, b by 0.16% and c by 1.00%, and the angles too.", "The integral of the spin density's size, which is 0.78 μB per atom, changes by −0.52% when squeezed and by +0.49% when stretched, so d ln m/d ln V is 0.25. The net moment doesn't change.", "The remaining notes are on the crystal's structure and ground state.", "The crystal's relaxation moved far from the starting structure."]}, "run_times": {"this_property": ["r²SCAN relaxation in a fixed cell, 9 runs (11 atoms, 448 k-points, spin-polarised): from 36 s (3 steps) to 71 s (5 steps) on 16 vCPUs, summing to 7.3 min."]}}